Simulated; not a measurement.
{"formula": "Y3Cu2Al7", "space_group": "R-3m", "property": "electric field gradients and quadrupole couplings", "method": {"name": "r²SCAN", "program": "dft", "known_error": "In our tests on 74 crystals, 83 quadrupole couplings of various elements lay typically 10% from the measured ones, and within 25% four times in five, though small ones can be far off."}, "notes": ["The gradients are for atoms at rest. Vzz is the tensor's principal value of largest size. A coupling is the size of eQVzz/h, for the isotope's tabulated quadrupole moment Q (Stone, IAEA, INDC(NDS)-0833, 2021). A site's number counts its element's sites in the structure's order."], "values": {"sites": {"Y1": {"Vzz_1e21_V_per_m2": 1.64, "asymmetry": 0.0}, "Y2": {"Vzz_1e21_V_per_m2": 0.31, "asymmetry": 0.0}, "Cu": {"Vzz_1e21_V_per_m2": -0.59, "asymmetry": 0.0, "Vzz_axis": "along c", "isotope": "63Cu", "quadrupole_coupling_size_MHz": 3.16, "highest_NQR_line_MHz": 1.58}, "Al1": {"Vzz_1e21_V_per_m2": 1.22, "asymmetry": 0.0, "isotope": "27Al", "quadrupole_coupling_size_MHz": 4.32, "highest_NQR_line_MHz": 1.3}, "Al2": {"Vzz_1e21_V_per_m2": 0.8, "asymmetry": 0.44, "isotope": "27Al", "quadrupole_coupling_size_MHz": 2.82, "highest_NQR_line_MHz": 0.818}}}, "structure": {"cell": {"a": 5.476, "c": 25.348}, "sites": [["Y", "3a", 0, 0, 0], ["Y", "6c", 0, 0, 0.1421], ["Cu", "6c", 0, 0, 0.3351], ["Al", "3b", 0, 0, 0.5], ["Al", "18h", 0.1639, 0.8361, 0.2552]], "relaxed_in": "r²SCAN", "starting_structure": "a calculated one from the Materials Project"}, "ground_state": {"method": "r²SCAN", "program": "dft", "energy_above_hull_meV_per_atom": 0, "magnetic_order": "none"}, "notes_on_the_results": {"notes": ["By Löwdin's projections, Cu's d orbitals hold 9.72 electrons, and dxy + dx²−y² − (dxz + dyz)/2 − dz² is +0.05, with z along the axis of Vzz. These counts move charge from anions to cations, so they compare only between sites with like neighbours, and to about 0.03 electron. A positive imbalance makes Vzz more positive, but uneven p orbitals, which aren't counted, often outweigh it.", "At Y1, Y2, Al1 and Al2, a coarser mesh of k-points may change the gradient by up to a quarter, or by 0.04 × 10²¹ V/m² where it is small."]}, "run_times": {"this_property": ["r²SCAN single point with electric field gradients (12 atoms, 864 k-points): 9 s on 16 vCPUs (AMD EPYC).", "r²SCAN single point with electric field gradients (12 atoms, 500 k-points): 17 s on 4 vCPUs (AMD EPYC).", "r²SCAN single point (12 atoms, 500 k-points): 23 s on 4 vCPUs (AMD EPYC).", "Together these used 5.1 vCPU-minutes."]}}